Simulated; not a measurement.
{"stack_from_the_bottom_up": "Ru(0001) | about 12 F atoms per nm² | Ru(0001)", "subject": "The electrical resistance and the adhesion of a join that holds foreign atoms, such as an etch, a precursor or the air leaves, as at the floor of a via in a chip's wiring.", "series": ["Conductors on both sides of about 12 F atoms per nm² (what changes is the conductor)", "F between two crystals of Ru(0001) (what changes is its amount)", "About 12 foreign atoms per nm² between two crystals of Ru(0001) (what changes is their element)"], "method": {"structure": "Plane-wave PAW r²SCAN in our DFT code, at 0 K, with a smooth cutoff centred on 570 eV and no spin–orbit coupling. The slab has 97 atoms and 57 Å², with vacuum beyond it and a dipole correction. Its crystals share one plane lattice, at which each bulk was relaxed along the normal. Each lead's outer planes keep that bulk's spacing, and the upper ones move as one block. The rest was relaxed with 12 k-points in the plane and 0.2 eV of Gaussian smearing, without spin.", "search": "The learned potentials PET-MAD-XS and PET-MAD proposed forms, in 720 relaxations and short anneals. Those varied each crystal's translation and twin, the foreign atoms' places, and the number of each lead's atoms at its face (by whole formula units), which come from or go to its bulk. 4 of 4 independent searches ended within 0.01 J/m² of PET-MAD's lowest. r²SCAN relaxed 12 forms, and the lowest that kept both leads' crystals whole is given. The faces, their orientation and the repeat were chosen, and the foreign atoms were kept at the join and from forming a gas's molecules, so their loss wasn't tried.", "resistance": "Landauer transmission at zero bias between two semi-infinite perfect crystals, from plane-wave PAW DFT in our DFT code, in r²SCAN, PBEsol and LAK (the meta-GGA of Lebeda, Aschebrock and Kümmel), all on one structure. The junction's potential comes from a slab of 196 atoms, with about 15 Å or more of each crystal, k-points that span 38 Å or more, a Gaussian smearing of 0.1 eV and no search for lower electronic states. Each crystal's potential comes from a bulk run of its own. The plane waves fade out smoothly around 570 eV in r²SCAN, 510 eV in PBEsol and 570 eV in LAK. The conductance per area, G, is averaged over the electrons' energies at 300 K, with the atoms at rest, and is summed over 100 inequivalent k-points in r²SCAN, on a fixed mesh of 14×14. With G₁ and G₂ the perfect crystals' ballistic conductances, the specific resistance is 1/G − (1/G₁ + 1/G₂)/2, a formula that takes the arriving electrons' directions to be randomised. 1 fΩ m² is 10⁻¹⁵ Ω m².", "adhesion": "The work of separation is the least that was found for a cut at the join, with the foreign atoms free to take any place on either face, so a fast crack may need more. The leads' atoms only relax after each such move, though that can rebuild a face. None comes from or goes to the bulk on parting, so the faces keep any vacancies of the join. The potentials relaxed 768 partings, and r²SCAN their best 6. Those came from two independent searches, whose works agreed within 0.01 J/m². They tried other places for the foreign atoms only in cuts that ran among them or within about a plane of the nearest, though then from any depth, and only relaxed the other cuts. Each half keeps the stack's plane lattice, and was shaken and relaxed by r²SCAN, with no other search for reconstructions. The energies are single points with 28 k-points and 0.15 eV of smearing, extrapolated to none, each with a search for lower electronic states, which tries other magnetic orders in r²SCAN only. PBEsol and RPBE use r²SCAN's structures, scaled evenly to their own mean volume of the two leads."}, "checks_and_errors": {"resistance": "This method missed its lab check. On sharp joins of 27 pairs of elemental metals, the main method differed from the resistances measured in cold, mostly sputtered multilayers by a factor of 1.8 on average, with 16 too high, and several off by over threefold. A magnet counted by a quarter of the sum of its two spins' resistances. Without the 4 pairs that mix most in those samples the mean factor was 1.6. Where two pairs' measurements differ by over 75%, it ordered them rightly 83% of the time. Through a layer of h-BN it was many orders of magnitude under the one measurement, whose transferred sheet may not have been in clean contact. We found no usable measurement for a conducting liner, a residue or a compound's join. As a second code, SIESTA with TBtrans repeated 88 of our smaller junctions in PBEsol, on the same structures and by the same formula. Of those, 53 had a liner or residue, and 81 were drawn at random. It gave no result on 2 more. It hadn't finished 2 more. Our DFT code's whole resistance differed from SIESTA's by a median 1.9%, and by at most 17%.", "adhesion": "Works of adhesion missed our lab check, on 12 similar pairs, nearly all with Cu. Clean cells at 0 K differed from the measurements, most of which were made hot, by 99% of their size on average (10 too high).", "our_tests_of_these_stacks": "In 12 stacks, longer leads with refined k-points moved the resistance by under 4%, but by 9% through graphene. In eight, denser k-points moved the work by under 1%. The structure is far less sure. Nearly tied forms have differed twofold in resistance. In ten such joins a repeat of 1.6 to 2 times the area, with nearly the same amount, changed the resistance by a median 11% and by up to 33%. It changed the work by a median 11% and by up to 43%, except that the weakest join's doubled. Those changes include any misses of the searches. In 12 drawn at random, a search of twice the effort from another seed ended over 0.01 J/m² lower twice and higher twice, by up to 0.09 J/m² (about 4% of a typical work). ", "limits": "A join with foreign atoms is in the lowest form that was found with the conductors' faces free to rearrange, and not as a process would leave it. Leads of one conductor are aligned or twinned, so their clean join has no ordinary grain boundary and little or no resistance, whereas two conductors' has its own. The repeat is too small for wide islands. Semilocal functionals can make an oxide or a halide conduct too well."}, "layers_in_r²SCAN": {"lower Ru": {"crystal": "hcp", "surface_cells": 9, "principal_strains_in_the_plane_percent": [0.0, 0.0], "strain_along_the_normal_percent": 0.0}, "F": {"atoms": {"F": 7}, "atoms_per_nm2": 12.3, "range_of_their_heights_A": 0.01}, "upper Ru": {"crystal": "hcp", "surface_cells": 9, "principal_strains_in_the_plane_percent": [0.0, 0.0], "strain_along_the_normal_percent": 0.0, "least_angle_between_its_closest_rows_and_those_of_the_crystal_below_deg": 0}, "the_conductor's_atoms_at_the_join_beyond_two_perfect_faces": 0}, "resistance": {"by_method": {"r²SCAN": {"specific_resistance_fOhm_m2": 3.35, "conductance_per_fOhm_m2": 0.2541, "perfect_crystal's_ballistic_conductance_per_fOhm_m2": 1.7, "percent_of_channels_reflected": 85.0, "change_in_the_resistance_on_every_other_k_point_percent": -1.5}, "PBEsol": {"specific_resistance_fOhm_m2": 2.81, "conductance_per_fOhm_m2": 0.2943, "perfect_crystal's_ballistic_conductance_per_fOhm_m2": 1.69, "percent_of_channels_reflected": 82.6, "change_in_the_resistance_on_every_other_k_point_percent": 0.0}, "LAK": {"specific_resistance_fOhm_m2": 3.86, "conductance_per_fOhm_m2": 0.2248, "perfect_crystal's_ballistic_conductance_per_fOhm_m2": 1.71, "percent_of_channels_reflected": 86.8, "change_in_the_resistance_on_every_other_k_point_percent": -3.1}}, "range_across_methods_as_percent_of_their_mean": 31.6, "what_it_adds_to_a_via_of_10_by_10_nm_in_r²SCAN_ohm": 33.5}, "adhesion": {"the weakest cut": {"work_of_separation_J_m2": {"r²SCAN": 1.54, "PBEsol": 1.32, "RPBE": 0.78}, "F_atoms_on_each_half": {"lower": 4, "upper": 3}, "outer_layers_of_each_relaxed_half_ending_at_its_face": {"lower": "9 Ru / 9 Ru / 4 F", "upper": "9 Ru / 9 Ru / 3 F"}, "work_functions_of_the_parted_faces_in_r²SCAN_eV": {"lower half": 6.41, "upper half": 5.97}}}, "other_low_forms": [{"r²SCAN_energy_over_the_given_form_J_m2": 0.04, "r²SCAN_specific_resistance_fOhm_m2": 4.36}, {"r²SCAN_energy_over_the_given_form_J_m2": 0.084, "the_conductor's_atoms_at_the_join_beyond_two_perfect_faces": 1, "r²SCAN_specific_resistance_fOhm_m2": 2.34}], "with_copper_for_comparison": {"Cu(111) | about 12 F atoms per nm² | Cu(111)": {"specific_resistance_fOhm_m2": {"r²SCAN": 7.28, "PBEsol": 5.75, "LAK": 8.0}, "work_of_separation_J_m2": {"r²SCAN": 0.87, "PBEsol": 0.69, "RPBE": 0.22}}}, "bonds_and_charges_in_r²SCAN": {"F": {"its_atoms": {"F": {"atoms": 7, "mean_bader_charge_e": -0.67}}, "their_neighbours": {"F-F": {"shortest_A": 2.68}, "F-Ru": {"shortest_A": 2.05, "within_2.42_A": {"for_each_atom": 2.0, "mean_A": 2.05}}}, "the_leads'_atoms_that_it_touches_beyond_that_range": {"Ru": {"atoms": 14, "mean_bader_charge_e": 0.27}}}, "the leads' deeper relaxed planes": {"lower Ru": {"Ru": {"atoms": 18, "mean_bader_charge_e": 0.02}}, "upper Ru": {"Ru": {"atoms": 18, "mean_bader_charge_e": 0.02}}}, "net_bader_charge_e_per_nm2": {"F": -8.2}}, "notes": ["From the bottom up, the repeat's layers of atoms around the F are 9 Ru / 9 Ru / 7 F / 9 Ru / 9 Ru, with 2.0, 2.1, 2.1 and 2.0 Å between their mean heights. One plane there is crossed by no bond of under 3.04 Å between the leads' atoms."], "structure": {"about": "The relaxed slab. Its first 18 atoms and its next 18 are perfect crystal, which the lower and the upper lead continue.", "cell_A": [[8.1131, 0.0, 0.0], [-4.0565, 7.0261, 0.0], [0.0, 0.0, 35.0]], "atoms_A": [["Ru", 0.0, 0.0, 8.631], ["Ru", -1.352, 2.342, 8.631], ["Ru", -2.704, 4.684, 8.631], ["Ru", 2.704, 0.0, 8.631], ["Ru", 1.352, 2.342, 8.631], ["Ru", 0.0, 4.684, 8.631], ["Ru", 5.409, 0.0, 8.631], ["Ru", 4.057, 2.342, 8.631], ["Ru", 2.704, 4.684, 8.631], ["Ru", -2.704, 6.245, 6.5], ["Ru", 0.0, 1.561, 6.5], ["Ru", -1.352, 3.903, 6.5], ["Ru", 0.0, 6.245, 6.5], ["Ru", 2.704, 1.561, 6.5], ["Ru", 1.352, 3.903, 6.5], ["Ru", 2.704, 6.245, 6.5], ["Ru", 5.409, 1.561, 6.5], ["Ru", 4.057, 3.903, 6.5], ["Ru", 4.057, 5.443, 25.368], ["Ru", 6.761, 0.759, 25.368], ["Ru", 5.409, 3.101, 25.368], ["Ru", -1.352, 5.443, 25.368], ["Ru", 1.352, 0.759, 25.368], ["Ru", 0.0, 3.101, 25.368], ["Ru", 1.352, 5.443, 25.368], ["Ru", 4.057, 0.759, 25.368], ["Ru", 2.704, 3.101, 25.368], ["Ru", 2.704, 6.224, 27.499], ["Ru", 5.409, 1.54, 27.499], ["Ru", 4.057, 3.882, 27.499], ["Ru", -2.704, 6.224, 27.499], ["Ru", 0.0, 1.54, 27.499], ["Ru", -1.352, 3.882, 27.499], ["Ru", 0.0, 6.224, 27.499], ["Ru", 2.704, 1.54, 27.499], ["Ru", 1.352, 3.882, 27.499], ["Ru", -2.71, 6.23, 14.956], ["Ru", 0.006, 1.568, 14.951], ["Ru", -1.352, 3.899, 14.95], ["Ru", 0.006, 6.23, 14.956], ["Ru", 2.704, 1.583, 14.952], ["Ru", 1.374, 3.898, 14.927], ["Ru", 2.704, 6.223, 14.948], ["Ru", 5.403, 1.568, 14.951], ["Ru", 4.035, 3.898, 14.927], ["Ru", 0.002, -0.001, 12.928], ["Ru", -1.352, 2.341, 12.928], ["Ru", -2.702, 4.685, 12.913], ["Ru", 2.704, -0.002, 12.925], ["Ru", 1.351, 2.342, 12.92], ["Ru", -0.002, 4.685, 12.913], ["Ru", 5.407, -0.001, 12.928], ["Ru", 4.058, 2.342, 12.92], ["Ru", 2.704, 4.682, 12.911], ["Ru", -2.704, 6.245, 10.767], ["Ru", -0.002, 1.558, 10.765], ["Ru", -1.352, 3.899, 10.763], ["Ru", 0.0, 6.245, 10.767], ["Ru", 2.704, 1.557, 10.763], ["Ru", 1.351, 3.901, 10.761], ["Ru", 2.704, 6.246, 10.762], ["Ru", 5.41, 1.558, 10.765], ["Ru", 4.058, 3.901, 10.761], ["Ru", 2.704, 6.202, 19.047], ["Ru", 5.403, 1.555, 19.043], ["Ru", 4.035, 3.887, 19.072], ["Ru", -2.71, 6.217, 19.048], ["Ru", 0.006, 1.555, 19.043], ["Ru", -1.352, 3.886, 19.049], ["Ru", 0.006, 6.217, 19.048], ["Ru", 2.704, 1.562, 19.051], ["Ru", 1.374, 3.887, 19.072], ["Ru", 4.058, 5.444, 21.079], ["Ru", 6.761, 0.761, 21.074], ["Ru", 5.411, 3.1, 21.086], ["Ru", -1.352, 5.444, 21.071], ["Ru", 1.351, 0.76, 21.071], ["Ru", -0.002, 3.1, 21.086], ["Ru", 1.351, 5.444, 21.079], ["Ru", 4.058, 0.76, 21.071], ["Ru", 2.704, 3.103, 21.088], ["Ru", 2.704, 6.228, 23.236], ["Ru", 5.409, 1.54, 23.232], ["Ru", 4.058, 3.885, 23.238], ["Ru", -2.703, 6.227, 23.234], ["Ru", 0.0, 1.54, 23.232], ["Ru", -1.352, 3.886, 23.236], ["Ru", -0.002, 6.227, 23.234], ["Ru", 2.704, 1.539, 23.237], ["Ru", 1.351, 3.885, 23.238], ["F", -1.352, 3.893, 17.0], ["F", 0.021, 1.588, 16.997], ["F", 2.704, 6.174, 16.996], ["F", 5.387, 1.588, 16.997], ["F", -2.726, 6.197, 17.003], ["F", 2.704, 1.612, 17.003], ["F", 0.021, 6.197, 17.003]]}, "run_times": ["r²SCAN relaxation of a bulk crystal, in our DFT code (2 atoms): 9 s on 8 vCPUs (AMD EPYC).", "r²SCAN relaxation of the bulk crystals on their common plane lattice, in our DFT code (2 atoms): 14 s on 8 vCPUs (AMD EPYC).", "search for the stack's forms with the learned potentials PET-MAD-XS and PET-MAD, 4 runs (97 to 98 atoms): 849 to 1,529 s each on 16 vCPUs (AMD EPYC).", "r²SCAN relaxation of the stack, in our DFT code, 12 runs (96 to 100 atoms): 16 to 26 s each on one H200.", "r²SCAN single point of a strained bulk crystal, in our DFT code (2 atoms): 19 s on 8 vCPUs (AMD EPYC).", "r²SCAN single point, in our DFT code, 5 runs (48 to 98 atoms): 27 to 65 s each on one H200.", "search for the weakest cut with the learned potentials PET-MAD-XS and PET-MAD, 2 runs (97 atoms): 137 to 152 s each on 16 vCPUs (AMD EPYC, Intel Xeon).", "r²SCAN relaxation of one of the parted halves, in our DFT code, 12 runs (47 to 50 atoms): 9 to 13 s each on one H200.", "PBEsol relaxation of a bulk crystal, in our DFT code (2 atoms): 10 s on 8 vCPUs (AMD EPYC).", "PBEsol single point, in our DFT code, 3 runs (48 to 97 atoms): 16 to 27 s each on one H200.", "RPBE relaxation of a bulk crystal, in our DFT code (2 atoms): 11 s on 8 vCPUs (AMD EPYC).", "RPBE single point, in our DFT code, 3 runs (48 to 97 atoms): 15 to 29 s each on one H200.", "r²SCAN transmission in our DFT code, 3 runs (196 to 197 atoms): 108 to 113 s each on one H200.", "PBEsol transmission in our DFT code (196 atoms): 94 s on one H200.", "LAK transmission in our DFT code (196 atoms): 114 s on one H200."]}